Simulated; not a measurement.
{"formula": "Sr3GeO5", "space_group": "P4/ncc", "property": "dielectric response", "method": {"name": "r²SCAN perturbation theory, at 0 K", "program": "dft", "known_error": "In our tests against measurements, in r²SCAN, electronic permittivities of main-group and closed-shell compounds were typically 4% too high (65 crystals), and static ones under 20 were 4% off (85, mostly measured at room temperature)."}, "notes": ["The indices and the reflectance, at normal incidence, hold well below the gap and above the vibrations, and the polarisability is by Clausius and Mossotti's relation. A single permittivity is a mean over directions, and the single index and the reflectance follow from the mean electronic permittivity. The principal indices are listed lowest first, and the birefringence is their spread.", "Tensors have x along a and y in the plane of a and b, and a Born tensor is that of the atom at its site's listed position, with a row for each direction of the field. An element's sites are numbered in the structure's order.", "The listed frequencies are harmonic, at Γ and transverse, with each degenerate set given once. Stability away from Γ wasn't calculated.", "The remaining notes are on the crystal's structure and ground state.", "The gap in r²SCAN is typically 20 to 30% too narrow, by our tests."], "caution": "The crystal's structure or ground state is in some doubt; see the notes after the results.", "values": {"static_permittivity": 13.0, "electronic_permittivity": 3.31, "ionic_permittivity": 9.68, "refractive_index": 1.82, "principal_refractive_indices": [1.811, 1.811, 1.833], "birefringence": 0.022, "reflectance_below_the_gap": 0.084, "electronic_polarisability_Å3_per_formula_unit": 14.4, "static_permittivity_tensor": [[14.0, 0, 0], [0, 14.0, 0], [0, 0, 11.0]], "electronic_permittivity_tensor": [[3.28, 0, 0], [0, 3.28, 0], [0, 0, 3.36]], "born_charges_e": [{"site": "Sr1", "mean": 2.43, "tensor": [[2.41, -0.04, 0], [0.04, 2.41, 0], [0, 0, 2.46]]}, {"site": "Sr2", "mean": 2.49, "tensor": [[2.49, 0.03, 0.04], [0.03, 2.49, 0.04], [0.11, 0.11, 2.49]]}, {"site": "Ge", "mean": 2.95, "tensor": [[2.83, 0.02, 0], [-0.02, 2.83, 0], [0, 0, 3.19]]}, {"site": "O1", "mean": -2.34, "tensor": [[-2.35, -0.14, 0], [0.14, -2.35, 0], [0, 0, -2.34]]}, {"site": "O2", "mean": -2.0, "tensor": [[-1.8, -0.18, -0.23], [-0.18, -2.14, -0.38], [-0.25, -0.34, -2.07]]}], "infrared_active_frequencies_cm-1": [61, 79, 124, 147, 152, 169, 171, 185, 188, 193, 210, 255, 284, 294, 325, 351, 376, 391, 716, 733, 750], "permittivity_that_each_adds": [0.06, 0.29, 1.96, 0.3, 0.29, 0.51, 0.56, 1.03, 0.08, 0.67, 0.57, 1.56, 0.77, 0.14, 0.08, 0.15, 0.15, 0.13, 0.07, 0.17, 0.13], "other_optical_frequencies_cm-1": [48, 70, 73, 74, 77, 82, 86, 100, 109, 124, 136, 139, 140, 145, 150, 163, 177, 177, 180, 187, 189, 196, 203, 205, 206, 211, 215, 217, 229, 258, 285, 303, 308, 314, 316, 316, 333, 342, 374, 378, 384, 390, 401, 408, 424, 437, 720, 740, 742, 748, 772, 774, 776, 780, 803], "highest_polar_longitudinal_frequency_cm-1": 805}, "structure": {"origin_choice": 2, "cell": {"a": 7.073, "c": 11.117}, "sites": [["Sr", "4c", 0.25, 0.25, -0.0114], ["Sr", "8f", 0.0559, 0.9441, 0.25], ["Ge", "4b", 0.75, 0.25, 0], ["O", "4c", 0.25, 0.25, 0.2079], ["O", "16g", 0.163, 0.5755, 0.4023]], "relaxed_in": "r²SCAN", "starting_structure": "a calculated one from the Materials Project"}, "ground_state": {"method": "r²SCAN", "program": "dft", "energy_above_hull_meV_per_atom": 6, "magnetic_order": "none"}, "notes_on_the_results": {"notes": ["Of the 9.68 that the ions add to the mean permittivity, 1.96 comes from the vibration at 124 cm⁻¹ (kinetic energy 82% Sr and 11% O), 1.56 from that at 255 cm⁻¹ (89% O) and 1.03 from that at 185 cm⁻¹ (46% Sr, 40% O and 14% Ge). The lowest vibration that adds 0.1 or more is at 79 cm⁻¹ (70% Sr and 26% O), and adds 0.29. The polar vibrations' mean frequency, weighted by what each adds and taken over inverse squares, is 168 cm⁻¹. That leaves out those under 79 cm⁻¹, which together add only 0.06.", "The lowest optical vibration's kinetic energy is 67% Sr and 27% O, and the highest one's 80% O and 20% Ge.", "The structure's symmetry forbids piezoelectricity.", "The remaining notes are on the crystal's structure and ground state.", "The crystal's relaxation moved far from the starting structure."]}, "run_times": {"this_property": ["r²SCAN DFPT Γ-point phonons, permittivity and Born charges with their ground state (36 atoms, 16 k-points, further k-points of its own for the field's response): 82 s on 16 vCPUs (AMD EPYC)."]}}